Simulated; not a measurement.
{"film": "amorphous In–Ga–Zn oxide (In:Ga:Zn = 5:1:6)", "defect": "one added H", "method": "Plane-wave PAW DFT in VASP 6.6.1, with the potentials In_d, Ga_d_GW, Zn, O and H, at 450 eV, in a periodic amorphous cell of about 72 metal atoms, made self-consistent at the one k-point (¼, ¼, ¼). Each run begins with a rough one in PBEsol, which in a charged cell gives a BRMIX warning, as it starts from neutral atoms. Every run is a single point at a structure that r²SCAN relaxed in our DFT code, in a cell that a learned potential had quenched. A defect's structure is a minimum from a search about one site. It needn't be the lowest there, nor its charge the stable one. The cell has one defect for about 100 O, and a uniform background cancels any charge. Its O are matched to the perfect film's by the least movement, which also names any vacant site, and a distance from the defect is from the nearest of that site and its H. r²SCAN and LAK are meta-GGAs, and HSE06 is a screened hybrid. A quadrupole coupling, as NMR sees it, is C_Q = eQV_zz/h, where V_zz is the largest principal value in size of the electric field gradient at the nucleus, with the atoms at rest and no spin. η is that tensor's asymmetry, from 0 to 1, and near 1 the sign of C_Q means little. Q is 2.85783 for ²H, −25.58 for ¹⁷O, 772 for ¹¹⁵In, 107 for ⁷¹Ga and 122 for ⁶⁷Zn, in mb (Pyykkö, Mol. Phys. 116, 1328, 2018), the last good to 8%. The cores are frozen, so their polarisation is left out. The atoms described are any H, any hydroxyl's O, the nearest metal to any H on metal and, where electrons are trapped, the nearby metal or pair of metals whose spheres gain most s electrons in r²SCAN. Beside an H, those must also match the metals that hold the electrons in our DFT code. If that leaves no O or no metal, the most changed one is added, which is that within 4 Å whose 1s level the defect moves most, up or down. In, Ga and Zn count as bonded to O within 2.65, 2.35 and 2.5 Å, and to H within 2.45, 2.2 and 2.25, and H to O within 1.3.", "film's_making": "The film is modelled by 7 cubic, periodic and stoichiometric cells of 162 atoms, with no surface and no hydrogen of their own. A learned potential cooled each from a melt, at 10 K/ps from 1,900 to 700 K, at no pressure. 1 more of this film's cells was dropped for beginning to crystallise. r²SCAN relaxed the cells to zero pressure, though a cube keeps a shear stress of about 1 GPa, and aged them: it put a vacancy (neutral, and +2) or a proton at each O, or a hydride beside each metal atom, relaxed, undid that and relaxed again, and kept any form that was over 0.04 eV lower with no O–O or metal–metal bond. A wider search can still find lower ones. A sputtered or ALD film isn't made so, and its structure may differ.", "known_errors": "Against PySCF's r²SCAN with all electrons in 11 small molecules, the gradients at In, Ga and Zn were on average 10 to 12% too small with the usual potentials, and 2 to 4% with semicore ones, which free the next s and p shells. With either they were about 4% too small at O, and 3% too large at H. In four cells of amorphous InGaZnO₄, semicore potentials raised In's by 10%, Ga's by 9% and Zn's by 4%. No value here is corrected for that. In five defects' cells with the usual potentials, a cutoff of 600 eV or four k-points moved an element's in r²SCAN by under 1% on average. No larger cell was tried, and no second code has repeated a film.", "lab_check": "Against seven measured couplings of Zn, Ga and O in crystalline oxides and hydroxides, r²SCAN's median miss was 20%, which misses our bar of 15%, LAK's 20% and HSE06's 18%. r²SCAN's were 20 to 26% too small at three Ga, 43% at the one Zn, and up to 17% too large at three O. With semicore potentials, which we tried afterwards, its median miss was 18%. We found none at In or H, or in a film.", "series": "Quadrupole couplings: added H atoms in amorphous In–Ga–Zn oxide (In:Ga:Zn = 5:1:6)", "cell": {"name": "cell 3, site 97", "atoms_with_no_defect": "In30 Ga6 Zn36 O90", "side_Å": 12.78, "film's_density_g/cm³": 6.14}, "charge": "−1", "hydrogen_is": "H on metal", "atoms_within_4_Å_of_the_defect_or_described_below,_by_their_numbers_in_this_cell,_xyz_in_Å": "H 162: 0.00 0.00 0.00; In 11: 1.64 -0.71 0.56; In 21: -1.81 0.16 -0.53; O 124: -1.73 1.34 1.25; O 97: 1.71 1.43 1.21; O 101: -0.88 -0.42 -2.38; O 128: 0.81 -2.44 -0.36; O 98: 2.36 0.41 -1.34; In 25: -0.15 1.18 2.56; O 108: 0.88 -0.65 2.69; Zn 47: 0.84 0.47 -2.80; O 84: -2.45 -1.55 0.65; Zn 42: 0.20 -2.24 -2.32; In 17: 1.93 2.50 -0.76; O 159: 0.42 2.44 -2.16; In 29: -1.25 -3.22 0.27; O 93: -2.52 2.13 -1.26; Zn 40: -2.23 3.13 0.53; O 112: 3.26 -2.16 0.78", "about_this_form": ["This form came from a search for H on metal, which usually isn't the lowest at this charge: in r²SCAN a hydroxyl beside a metal–metal bond is often lower."], "nuclei": [{"nucleus": "²H of atom 162", "is": "an H on metal", "neighbours_(and_how_many_O_each_metal_has)": "In at 1.87 Å (5 O), In at 1.90 Å (5 O); nearest O at 2.52 and 2.54 Å", "C_Q_MHz": {"r²SCAN": 0.074, "LAK": 0.077, "HSE06": 0.076}, "η": {"r²SCAN": 0.02, "LAK": 0.03, "HSE06": 0.01}}, {"nucleus": "¹⁷O of atom 93", "is": "the most changed O within 4 Å", "neighbours_(and_how_many_O_each_metal_has)": "Ga at 1.89 Å (5 O), Zn at 1.94 Å (4 O), Zn at 2.07 Å (5 O), In at 2.21 Å (5 O)", "from_the_defect_Å": 3.53, "in_the_perfect_film": "Ga at 1.92 Å (5 O), Zn at 1.96 Å (4 O), Zn at 2.03 Å (4 O), In at 2.18 Å (5 O)", "moved_from_there_Å": 0.09, "in_the_perfect_film_in_r²SCAN": {"C_Q_MHz": 1.24, "η": 0.68}, "C_Q_MHz": {"r²SCAN": 1.37, "LAK": 1.3, "HSE06": 1.37}, "η": {"r²SCAN": 0.66, "LAK": 0.65, "HSE06": 0.74}}, {"nucleus": "¹¹⁵In of atom 11", "is": "the nearest metal to an H on metal", "neighbours": "O at 2.13, 2.19, 2.23, 2.26 and 2.32 Å; H at 1.87 Å; nearest metal In at 3.29 Å", "from_the_defect_Å": 1.87, "in_the_perfect_film": "O at 2.08, 2.19, 2.19, 2.20, 2.24 and 2.45 Å; nearest metal In at 3.11 Å", "moved_from_there_Å": 0.1, "in_the_perfect_film_in_r²SCAN": {"C_Q_MHz": 229, "η": 0.7}, "C_Q_MHz": {"r²SCAN": 165, "LAK": 165, "HSE06": 172}, "η": {"r²SCAN": 0.89, "LAK": 0.86, "HSE06": 0.92}}], "other_atoms_within_4_Å": {"columns": "the atom (and its neighbours), its distance from the defect in Å, C_Q in MHz in the perfect film in r²SCAN, the same here in r²SCAN, LAK and HSE06, and η here in r²SCAN", "rows": ["In 21 (5 O and 1 H, was 5 O) 1.90 117 -94 -94 -101 0.97", "O 124 (In2Zn, was In4) 2.53 -2.49 -4.28 -4.04 -4.55 0.82", "O 97 (In4) 2.54 -2.59 -2.58 -2.43 -2.73 0.36", "O 101 (InZn3) 2.57 -2.27 2.00 1.90 2.09 0.80", "O 128 (In3Zn) 2.60 1.99 -1.50 -1.42 -1.59 0.67", "O 98 (In2Zn2) 2.75 2.50 0.84 0.83 0.83 0.96", "In 25 (5 O, was 6 O) 2.83 -315 239 238 255 0.71", "O 108 (In4) 2.90 2.24 2.46 2.25 2.65 0.78", "Zn 47 (5 O) 2.96 11.8 -10.6 -10.9 -10.9 0.92", "O 84 (In2Zn2) 2.97 4.20 4.03 3.71 4.27 0.24", "Zn 42 (5 O) 3.23 22.9 -19.3 -19.7 -20.1 0.70", "In 17 (5 O, was 6 O) 3.25 267 -340 -337 -363 0.85", "O 159 (InZn3, was InZn2) 3.29 2.53 4.44 4.11 4.64 0.68", "In 29 (6 O) 3.46 260 319 317 336 0.36", "Zn 40 (5 O, was 4 O) 3.89 12.9 -17.8 -18.2 -18.5 0.11", "O 112 (In3Zn) 3.99 0.66 -1.73 -1.65 -1.84 0.78"]}, "run_times": ["r²SCAN ground state, with core levels and field gradients, in VASP, 2 runs (162 to 163 atoms): 502 to 588 s each on 16 vCPUs (AMD EPYC, Intel Xeon).", "LAK ground state, with core levels and field gradients, in VASP (163 atoms): 683 s on 16 vCPUs (AMD EPYC).", "HSE06 ground state, with core levels and field gradients, in VASP (163 atoms): 2,513 s on 16 vCPUs (Intel Xeon)."]}